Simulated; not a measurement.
{"molecule": "SiH(OH)", "what": "The cross section and rate for the ionisation of hydrido(hydroxo)silicon by electrons, with its polarisability, in the gas", "formula": "H2OSi", "ligands": {"OH": "hydroxo"}, "about": "Each species is calculated as one molecule in vacuum, in its lowest form found. Molecules are chosen to fill series, and some have never been made.", "series": ["The ions of MH(OH), in the gas", "The ions of Si(OH)X, in the gas", "The ions of SiHX, in the gas", "The ions of SiHₙ(OH), in the gas", "The ions of SiH₂₋ₙ(OH)ₙ, in the gas", "The ions of SiH(OH)ₙ, in the gas"], "method": {"structure": "The lowest form found of the neutral, a singlet, from starts that the learned potential OrbMol-v2 proposed. It was relaxed in ωB97X-D3(BJ), in PySCF.", "cross_section": "The binary-encounter-Bethe (BEB) model of Kim and Rudd (Phys. Rev. A 50, 3954), a formula with no fitted constant, on the binding and kinetic energies of Hartree–Fock orbitals from PySCF 2.15.1. Those are in def2-TZVP. The level with the largest share (96%) of the orbital that ωB97X-D3(BJ)'s ion lacks is moved to ωB97M-V's vertical ionisation energy, as is any that lies above that, and the others keep Hartree–Fock's energies, which are often too deep. The rates depend strongly on those levels, so they're rougher than the peak. It's the total over all the ions that a collision gives, but leaves out excitation followed by autoionisation. Orbitals of like energies are listed together. Atoms beyond Ne have that basis uncontracted, and SBKJC core potentials, after Huo and Kim (Chem. Phys. Lett. 319, 576). Ionisation from those cores is left out.", "on_G₀W₀'s_levels": "The same sum, on ωB97X-D3(BJ)'s orbitals in that basis, with their binding energies from PySCF's G₀W₀ (density-fitted, by analytic continuation), and with no level moved. Each estimates a band of the photoelectron spectrum, without spin–orbit coupling, though beyond about 20 eV a real band often breaks up into satellites. Levels that DFT puts deeper than 40 eV only keep DFT's energies, and are marked so. A level's make-up is Löwdin's, in the free atoms' orbitals.", "dipole_and_polarisability": "ωB97M-V without its VV10 term, in PySCF, with all electrons in x2c-TZVPPall and diffuse functions. The polarisability is the electronic part alone, from the dipole in small static fields."}, "checks_against_measurements": ["On 13 measured peak cross sections of main-group molecules (etchants, CO2 and halides of Si, Ga, Ge and Sn), BEB on Hartree–Fock's levels is off by a mean of 1.54 Å² (20.6%), and it misses the limits that were set beforehand (20% in values, 50% in their differences, and 85% of those with the right sign). Its mean signed error is -9.8%, and its largest is 3.71 Å². Its differences between related molecules are 38% off, and 10 of the 11 that are clearly not zero have the right sign. On those 13, BEB on G₀W₀'s levels is off by 22.7%, and misses the limits too. On 7 more (alcohols, oxides of nitrogen and C2H2), which are too few to judge, the two are off by 12.5% and 20.6%, or 16.1% and 19.5% with a rough value for SiMe4.", "The rates, and the cross sections away from the peak, aren't checked.", "On 240 measured photoelectron bands up to 20 eV, of 50 small closed-shell molecules with no metal (matched in order), G₀W₀ is off by a mean of 0.24 eV (1.6%) and at most 1.0 eV, which passes the limit of 3% that was set beforehand. On 58 measured first bands of closed shells, many with heavy atoms, G₀W₀ is off by a mean of 0.15 eV (1.3%) and at most 0.5 eV, which passes the limit of 3% that was set beforehand. Radicals' aren't checked.", "On 16 measured polarisabilities (of hydrides, halides, three metallocenes and OsO4), ωB97M-V is off by a mean of 0.31 Å³ (3.6%), which passes the limit of 6% that was set beforehand, as do its trends. It had no case like this one, so this counts as unchecked."], "vertical_ionisation_energy_eV": {"ωB97M-V": 9.06, "PBE0-D3(BJ)": 8.94, "r²SCAN-D4": 8.83, "B2GP-PLYP-D3(BJ)": 8.97, "CCSD(T)": 9.13}, "Hartree–Fock_orbitals_[binding_eV,kinetic_eV,electrons]": [[9.0, 16.7, 2, "moved to the ionisation energy"], [14.5, 54.7, 2], [14.6, 26.6, 2], [16.4, 50.3, 2], [20.3, 40.4, 2], [36.8, 71.2, 2], [559.9, 794.4, 2]], "BEB_cross_section_Å²": {"10 eV": 0.224, "12 eV": 0.702, "15 eV": 1.33, "20 eV": 2.57, "30 eV": 4.24, "50 eV": 5.41, "70 eV": 5.57, "100 eV": 5.32, "200 eV": 4.14, "500 eV": 2.4, "1000 eV": 1.45}, "its_peak": {"eV": 67, "Å²": 5.58}, "BEB_rate_coefficient_for_Maxwellian_electrons_m³_per_s": {"kT = 2 eV": {"value": 3.1e-16, "with_the_methods'_highest_and_lowest_ionisation_energies": [3e-16, 3.6e-16]}, "kT = 3 eV": {"value": 2e-15, "with_the_methods'_highest_and_lowest_ionisation_energies": [1.9e-15, 2.2e-15]}, "kT = 5 eV": {"value": 1e-14, "with_the_methods'_highest_and_lowest_ionisation_energies": [1e-14, 1.1e-14]}, "kT = 10 eV": {"value": 4.5e-14, "with_the_methods'_highest_and_lowest_ionisation_energies": [4.5e-14, 4.7e-14]}}, "on_G₀W₀'s_levels": {"G₀W₀_levels_[binding_eV,kinetic_eV,electrons,make-up]": [[9.2, 19.3, 2, "45% Si 3p, 27% Si 3s"], [13.2, 54.7, 2, "89% O 2p"], [13.8, 34.6, 2, "41% O 2p, 30% H 1s"], [15.1, 44.0, 2, "54% O 2p, 21% Si 3s"], [19.0, 39.2, 2, "59% O 2p, 20% Si 3s"], [31.8, 71.5, 2, "72% O 2s"], [523.5, 793.8, 2, "100% O 1s", "DFT's"]], "BEB_cross_section_Å²": {"10 eV": 0.183, "12 eV": 0.621, "15 eV": 1.33, "20 eV": 2.69, "30 eV": 4.46, "50 eV": 5.73, "70 eV": 5.92, "100 eV": 5.66, "200 eV": 4.42, "500 eV": 2.56, "1000 eV": 1.55}, "its_peak": {"eV": 68, "Å²": 5.92}, "BEB_rate_coefficient_for_Maxwellian_electrons_m³_per_s": {"kT = 2 eV": 2.9e-16, "kT = 3 eV": 1.9e-15, "kT = 5 eV": 1e-14, "kT = 10 eV": 4.7e-14}, "agreement": "Its first level, at 9.15 eV, is 1% above ωB97M-V's vertical ionisation energy. Its peak is 6% above that on Hartree–Fock's levels, and its rate at kT = 3 eV is 3% below theirs."}, "in_ωB97M-V": {"dipole_moment_D": 1.23, "mean_polarisability_Å³": 5.63}, "atoms_in_ωB97X-D3(BJ)_Å": "Si 0.000 0.000 0.000; H 1.355 -0.640 0.287; O 0.612 1.526 -0.221; H -0.049 2.192 -0.431", "run_times": ["ωB97X-D3(BJ) relaxations of a neutral species, with its vibrations, and its single points in four functionals and with spin–orbit coupling, and its ions at that structure, its Hartree–Fock orbitals and its dipole in small fields, in PySCF (4 atoms): 73 s on 4 vCPUs (AMD EPYC).", "ωB97X-D3(BJ) single points of a neutral and its cation, with the neutral's Hartree–Fock orbitals and G0W0 levels, in PySCF (4 atoms): 9 s on 4 vCPUs (AMD EPYC)."]}